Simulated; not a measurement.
{"formula": "La3Au3Al", "space_group": "C2/m", "property": "electric field gradients and quadrupole couplings", "method": {"name": "r²SCAN", "program": "dft", "known_error": "These runs use's own PAW data, which differ from the ground state's."}, "notes": ["The gradients are for atoms at rest. Vzz is the tensor's principal value of largest size. A coupling is the size of eQVzz/h, for the isotope's tabulated quadrupole moment Q (Stone, IAEA, INDC(NDS)-0833, 2021). A site's number counts its element's sites in the structure's order.", "Spin–orbit coupling is left out, which can move the gradients at and beside Au. In our tests it moved some heavy elements' by next to nothing, and Bi's in Bi₂Se₃ by over half.", "At La1, La2, La3 and Al, a coarser mesh of k-points may change the gradient by up to a quarter, or by 0.04 × 10²¹ V/m² where it is small."], "caution": "Some of these results are doubtful; see the notes after them.", "values": {"sites": {"La1": {"Vzz_1e21_V_per_m2": 8.74, "asymmetry": 0.61, "isotope": "139La", "quadrupole_coupling_size_MHz": 43.5, "highest_NQR_line_MHz": 8.96}, "La2": {"Vzz_1e21_V_per_m2": 5.36, "asymmetry": 0.45, "isotope": "139La", "quadrupole_coupling_size_MHz": 26.7, "highest_NQR_line_MHz": 5.61}, "La3": {"Vzz_1e21_V_per_m2": -7.99, "asymmetry": 0.79, "isotope": "139La", "quadrupole_coupling_size_MHz": 39.8, "highest_NQR_line_MHz": 7.97}, "Au1": {"Vzz_1e21_V_per_m2": -12.9, "asymmetry": 0.69, "Vzz_axis": "along b", "isotope": "197Au", "quadrupole_coupling_size_MHz": 171, "highest_NQR_line_MHz": 91.9}, "Au2": {"Vzz_1e21_V_per_m2": 15.9, "asymmetry": 0.23, "Vzz_axis": "along b", "isotope": "197Au", "quadrupole_coupling_size_MHz": 211, "highest_NQR_line_MHz": 106}, "Au3": {"Vzz_1e21_V_per_m2": 16.9, "asymmetry": 0.81, "Vzz_axis": "along b", "isotope": "197Au", "quadrupole_coupling_size_MHz": 224, "highest_NQR_line_MHz": 123}, "Al": {"Vzz_1e21_V_per_m2": 1.85, "asymmetry": 0.13, "isotope": "27Al", "quadrupole_coupling_size_MHz": 6.57, "highest_NQR_line_MHz": 1.97}}}, "structure": {"cell": {"a": 11.475, "b": 4.341, "c": 15.631, "beta": 110.39}, "sites": [["La", "4i", 0.0198, 0, 0.3851], ["La", "4i", 0.0976, 0, 0.92], ["La", "4i", 0.2411, 0, 0.2328], ["Au", "4i", 0.3601, 0, 0.4545], ["Au", "4i", 0.375, 0, 0.9226], ["Au", "4i", 0.4665, 0, 0.7612], ["Al", "4i", 0.2615, 0, 0.591]], "relaxed_in": "r²SCAN", "starting_structure": "a calculated one from the Alexandria database"}, "ground_state": {"method": "r²SCAN", "program": "dft", "energy_above_hull_meV_per_atom": 49, "magnetic_order": "none"}, "notes_on_the_results": {"notes": ["By Löwdin's projections in the DFT code, Au1's d orbitals hold 9.53 electrons, and dxy + dx²−y² − (dxz + dyz)/2 − dz² is +0.02, with z along the axis of Vzz; Au2's d orbitals hold 9.58 electrons, and dxy + dx²−y² − (dxz + dyz)/2 − dz² is 0.00, with z along the axis of Vzz; Au3's d orbitals hold 9.56 electrons, and dxy + dx²−y² − (dxz + dyz)/2 − dz² is 0.00, with z along the axis of Vzz. These counts move charge from anions to cations, so they compare only between sites with like neighbours, and to about 0.03 electron. A positive imbalance makes Vzz more positive, but uneven p orbitals, which aren't counted, often outweigh it.", "The gradient at Au1, Au2 and Au3 is less sure than the known error says. Those of linear gold(I) were 11 to 38% too small, and those of square-planar gold(III) up to 1.9 mm/s off, most of all where the measured one is near zero.", "Where the asymmetry is near 1, Vzz's sign and axis say little."]}, "run_times": {"this_property": ["r²SCAN single point with electric field gradients (14 atoms, 576 k-points): 76 s on 16 vCPUs (Intel Xeon).", "r²SCAN single point with electric field gradients on a coarser k-mesh as a check (14 atoms, 288 k-points): 1.8 min on 4 vCPUs (Intel Xeon).", "r²SCAN single point (14 atoms, 288 k-points): 57 s on 16 vCPUs (Intel Xeon).", "Together these used 43 vCPU-minutes."]}}